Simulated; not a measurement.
{"formula": "CaFeRuSi2", "space_group": "I-4m2", "property": "magnetic ordering temperature, exchange couplings and magnons", "method": {"name": "r²SCAN linear response, with a classical Monte Carlo", "program": "The DFT code and UppASD 6.0.2"}, "notes": ["These values belong to the calculated collinear order, which may well not be the real one, and another order would have others.", "The spins are turned slightly, with all the electrons free to relax, and the energy is mapped on E = −Σ J e·e over pairs of unit vectors, so a positive J favours parallel spins.", "The Curie–Weiss temperature is much rougher than an ordering temperature, and can have the wrong sign where couplings compete.", "A coupling's neighbours are the number of such pairs that an atom of its first site has, on average.", "The remaining notes are on the crystal's structure and ground state.", "r²SCAN puts the magnetic metals Cr, Fe and Co too low in energy beside many of their compounds, so one that has been made can seem unstable, most of all where that element is among its competing phases.", "r²SCAN can give a metal moments that are too large, or that the real one lacks, and can choose the wrong order."], "caution": "Some of these results are doubtful; see the notes after them.", "values": {"curie_temperature_K": 182, "mean_field_temperature_K": 202, "curie_weiss_temperature_K": 202, "model_keeps_the_order": true, "magnon_bandwidth_meV": 65, "mean_spins_with_what_they_induce_μB": {"Fe": 2.26}, "chief_couplings": [{"pair": "Fe–Fe", "distance_Å": 3.96, "neighbours": 4, "J_meV": 1.92}, {"pair": "Fe–Fe", "distance_Å": 5.6, "neighbours": 4, "J_meV": 1.19}, {"pair": "Fe–Fe", "distance_Å": 5.9, "neighbours": 8, "J_meV": 2.04}, {"pair": "Fe–Fe", "distance_Å": 7.91, "neighbours": 4, "J_meV": -0.42}, {"pair": "Fe–Fe", "distance_Å": 8.13, "neighbours": 16, "J_meV": 1.36}, {"pair": "Fe–Fe", "distance_Å": 8.85, "neighbours": 8, "J_meV": 0.46}, {"pair": "Fe–Fe", "distance_Å": 12.51, "neighbours": 8, "J_meV": 0.5}]}, "structure": {"cell": {"a": 3.957, "c": 10.382}, "sites": [["Ca", "2a", 0, 0, 0], ["Fe", "2c", 0, 0.5, 0.25], ["Ru", "2d", 0, 0.5, 0.75], ["Si", "4e", 0, 0, 0.3777]], "relaxed_in": "r²SCAN", "starting_structure": "a calculated one from the Alexandria database"}, "ground_state": {"method": "r²SCAN", "program": "dft", "energy_above_hull_meV_per_atom": 26, "magnetic_order": "ferromagnetic"}, "notes_on_the_results": {"notes": ["In this calculation it is a metal.", "All of one atom's couplings add up to: Fe +52.2 meV. The model fades them out between 12 and 24 Å, and each sum is of the faded ones, though the chief couplings are given whole.", "In the model this order is stable against every small turn, so no spiral, canting or other order lies lower.", "The magnons are from linear spin-wave theory without anisotropy, and the stiffness D of ħω = Dq² is 331 meV Å². That is an exchange stiffness A of 3.7 pJ/m. But the long waves depend too much on distant couplings for that to be given as a value. The higher magnons would be broadened by the electrons' spin flips.", "The response is on a k-mesh of 1,125 points, with a smearing of 0.1 eV.", "A metal's distant couplings converge slowly. In our test on 142 metals of up to 16 atoms, by the force theorem, a k-mesh 1.5 times as fine, with the couplings faded out by 36 Å, changed the mean-field temperature by a median 1%. It changed those stiffnesses and magnon speeds that we would give as values by a median 3%, and one in ten by over 14%, and it reversed the order's stability against small turns in 9 of the metals."]}, "run_times": {"this_property": ["r²SCAN single point (5 atoms, 200 k-points, spin-polarised, light settings): 7 s on 4 vCPUs (AMD EPYC).", "r²SCAN single point with exchange couplings (5 atoms, 1,125 k-points, spin-polarised): 12 min on 4 vCPUs (Intel Xeon).", "UppASD, classical Heisenberg Monte Carlo temperature scan with the model's ground state and spin waves (1 spin and 362 couplings per cell, supercells of some thousands of spins): 8.1 min on 2 vCPUs (AMD EPYC).", "Together these used 63 vCPU-minutes."]}}